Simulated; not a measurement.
{"formula": "Ca3Ta4O12F2", "space_group": "R-3m", "property": "orbital make-up of the electronic states", "method": {"name": "r²SCAN, with Löwdin's projections of the states", "program": "our DFT code", "known_error": "In our tests on 61 crystals, our DFT code and VASP agreed within 0.05 eV on a centre and 1 point on a share nine times in ten, but another choice of orbitals often changes a share by 10 to 60% of itself, and typically moves a centre by 0.1 eV, or by 0.3 for an early metal's d and 0.7 for a metal's p."}, "notes": ["Our DFT code projects the states on free atoms' orbitals, made orthogonal by Löwdin's method, and our own script averages over energy, so counts and shares are approximate.", "A shell's centre is the mean energy of the middle 80% of its filled states, over all its element's atoms, and its marks are the means around their 10% and 90% points. Its count includes its share of the bonds, so a formally empty shell has one too.", "What a shell has below the lowest energy that is counted, as in the 2s bands of N, O and F, is left out, so its count can be short.", "Energies are from the valence-band top, and states are counted down to −12 eV. A shell may have gaps between its marks, so its centre is a mean and needn't be a level. Weight in a distant band can pull a mark far out, and the centre too.", "The shares of the highest filled and the lowest empty state are means over any states that are degenerate with them. Those within 0.3 eV can differ, since a flatter band nearby can outweigh that state.", "The rest of the states lies in shells that aren't named, such as most elements' outer s, or in no orbital, as between the atoms. Most metals' empty p shells aren't projected on, so their neighbours' counts and shares take in part of that weight.", "The empty d shell of Ca is projected on for the shares, and not for the counts.", "The d shell of Ca is wide enough to take in part of the neighbours' states, so its weight in the filled states can be too high.", "These states are calculated without spin–orbit coupling, which would split Ta 5d.", "The remaining notes are on the crystal's structure and ground state.", "In a wide-gap oxide of Ti, V, Nb, Ta, Mo or W, the gap in r²SCAN is typically 0 to 15% below the measured edge of absorption, by our tests."], "caution": "The crystal's structure or ground state is in some doubt; see the notes after the results.", "structure": {"cell": {"a": 7.422, "c": 17.81}, "sites": [["Ca", "9d", 0.5, 0, 0.5], ["Ta", "3b", 0, 0, 0.5], ["Ta", "9e", 0.5, 0, 0], ["O", "18h", 0.1236, 0.8764, 0.6913], ["O", "18h", 0.1302, 0.8698, 0.4415], ["F", "6c", 0, 0, 0.138]], "relaxed_in": "r²SCAN", "starting_structure": "a calculated one from the Materials Project"}, "values": {"filled_shells": {"Ta 5d": {"electrons_per_atom": 2.3, "centre_eV": -3.83, "lower_mark_eV": -5.2, "upper_mark_eV": -1.8}, "O 2p": {"electrons_per_atom": 5.0, "centre_eV": -2.4, "lower_mark_eV": -4.8, "upper_mark_eV": -0.6}, "F 2p": {"electrons_per_atom": 5.8, "centre_eV": -3.75, "lower_mark_eV": -4.3, "upper_mark_eV": -3.2}}, "shares_within_0.3_eV_of_the_valence_band_top_percent": {"O 2p": 97, "Ta 5d": 1, "the rest": 1}, "shares_within_0.3_eV_of_the_conduction_band_bottom_percent": {"Ta 5d": 82, "O 2p": 13, "Ca 3d": 1, "the rest": 3}, "shares_of_the_highest_filled_state_percent": {"O 2p": 97, "Ta 5d": 1, "the rest": 1}, "shares_of_the_lowest_empty_state_percent": {"Ta 5d": 88, "O 2p": 8, "Ca 3d": 1, "the rest": 3}}, "ground_state": {"method": "r²SCAN", "program": "our DFT code", "energy_above_hull_meV_per_atom": 21, "magnetic_order": "none"}, "notes_on_the_results": {"notes": ["The remaining notes are on the crystal's structure and ground state.", "Another structure of this formula, one from the Materials Project in space group P4_332, lies 18 meV per atom below the crystal."]}, "run_times": {"this_property": ["Our DFT code, r²SCAN single point with density of states, 2 runs (21 atoms, 4×4×4 k-mesh, 9×9×9 k-mesh for the density of states): 21 to 23 s each on 16 vCPUs (AMD EPYC).", "Of these, the runs added for the analysis of the shells (methods run: r²SCAN) used 5.6 vCPU-minutes.", "Of these, the runs added for the analysis of the band edges (methods run: r²SCAN) used 6.1 vCPU-minutes.", "A calculation may also rest on runs that weren't added for it."]}}